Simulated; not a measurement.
{"formula": "SrPtSb", "space_group": "P6_3/mmc", "property": "Bader charges", "method": {"name": "r²SCAN+rVV10, with Bader's analysis of the density", "program": "our DFT code", "known_error": "In our tests on over 100 crystals, our DFT code's and VASP's mean charges of an element differed by 0.01 e in the median, and by about 0.3 e at most, in perchlorates, where our DFT code's match a calculation with all the electrons."}, "notes": ["A Bader charge is not an oxidation state: in a salt it's usually smaller, and in an alloy it also counts how the atoms share the space.", "Our own script averages the atoms' charges, and gives any maximum of the density on a bond between two like atoms of a non-metal or metalloid to those atoms.", "Electrons between the atoms, as in an electride, count as an atom's unless the density has a maximum there.", "The values leave out spin–orbit coupling."], "structure": {"cell": {"a": 4.506, "c": 18.171}, "sites": [["Sr", "2a", 0, 0, 0], ["Sr", "2b", 0, 0, 0.25], ["Pt", "4f", "1/3", "2/3", 0.1234], ["Sb", "4f", "1/3", "2/3", 0.6265]], "relaxed_in": "r²SCAN+rVV10", "starting_structure": "a calculated one from the Alexandria database"}, "values": {"mean_charges_e": {"Sr": 1.45, "Pt": -1.21, "Sb": -0.24}, "mean_basin_volumes_Å3": {"Sr": 19.3, "Pt": 30.6, "Sb": 30.0}}, "ground_state": {"method": "r²SCAN+rVV10", "program": "our DFT code", "energy_above_hull_meV_per_atom": 10, "magnetic_order": "none"}, "notes_on_the_results": {"notes": ["The remaining notes are on the crystal's structure and ground state.", "The crystal lies 10 meV per atom above another structure of this formula, one from Alexandria in space group I4_1md."]}, "run_times": {"this_property": ["Our DFT code, r²SCAN+rVV10 single point with Bader charges (12 atoms, 363 k-points): 80 s on 4 vCPUs (Intel Xeon)."]}}